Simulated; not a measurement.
{"formula": "LaZr4Zn5", "space_group": "P4/mmm", "property": "relaxed structure and formation energy", "method": {"name": "r²SCAN", "program": "dft", "known_error": "On alloys and other crystals with few anions or none in our tests, it missed measured formation enthalpies by 0.05 eV per atom and volumes by 1.5% on average. Its competing phases and elements may have used any of our builds. Put on one zero, their energies agreed within 0.13 meV per atom in nine of ten, but about one magnetic run in fifty ended in another state."}, "notes": ["A learned potential took the relaxation's first steps, and DFT finished it. No distortion of lower symmetry was looked for, except any that an order of spins or orbitals brings, so the crystal may be unstable against one.", "The hull is built from a list of measured and predicted phases of these elements, in the same method. Most of those were relaxed by a learned potential and then loosely by DFT, which in a few left the potential's cell as it was.", "In our tests the cohesive energies of 22 transition metals missed by 0.4 eV per atom on average, and a compound carries its elements' errors in proportion.", "The states at the Fermi level are averaged over about 0.1 eV.", "A label such as Zr1 counts that element's sites, in the structure's order.", "Our list of phases has no other structure of this formula, so none was compared."], "caution": "Some of these results are doubtful; see the notes after them.", "structure": {"cell": {"a": 3.379, "c": 17.258}, "sites": [["La", "1a", 0, 0, 0], ["Zr", "2g", 0, 0, 0.2154], ["Zr", "2g", 0, 0, 0.4053], ["Zn", "1d", 0.5, 0.5, 0.5], ["Zn", "2h", 0.5, 0.5, 0.1278], ["Zn", "2h", 0.5, 0.5, 0.3109]], "relaxed_in": "r²SCAN", "before_relaxation": {"source": "a calculated one from the Alexandria database", "space_group": "P4/mmm", "cell": {"a": 3.405, "c": 17.255}, "sites": [["La", "1a", 0, 0, 0], ["Zr", "2g", 0, 0, 0.2153], ["Zr", "2g", 0, 0, 0.4052], ["Zn", "1d", 0.5, 0.5, 0.5], ["Zn", "2h", 0.5, 0.5, 0.1267], ["Zn", "2h", 0.5, 0.5, 0.3106]]}}, "values": {"formation_energy_eV_per_atom": -0.295, "energy_above_hull_meV_per_atom": 28, "cohesive_energy_eV_per_atom": 3.7, "band_gap_eV": 0.0, "states_at_fermi_level_per_eV_per_atom": 0.47, "unenhanced_sommerfeld_coefficient_mJ_per_K2_per_mol_of_atoms": 1.1, "density_g_per_cm3": 7.0, "volume_Å3_per_atom": 19.7, "magnetic_order": "ferromagnetic", "kind_of_order_is_decided_in_this_method": false, "net_moment_μB_per_formula_unit": 0.17, "dimensions_of_bonding": 3, "is_polar": false, "nearest_neighbours_Å": {"Zr–Zn": 2.83, "La–Zn": 3.25}, "neighbours": {"La": "8 Zn at 3.25 Å, 4 La at 3.38 Å and 2 Zr at 3.72 Å", "Zr1": "8 Zn (4 at 2.83 and 4 at 2.90 Å), 5 Zr (1 at 3.28 and 4 at 3.38 Å) and 1 La at 3.72 Å", "Zr2": "8 Zn at 2.89 Å and 6 Zr (1 at 3.27, 1 at 3.28 and 4 at 3.38 Å)", "Zn1": "8 Zr at 2.89 Å and 2 Zn at 3.26 Å", "Zn2": "4 Zr at 2.83 Å, 1 Zn at 3.16 Å and 4 La at 3.25 Å", "Zn3": "8 Zr (4 at 2.89 and 4 at 2.90 Å) and 2 Zn at 3.16 and 3.26 Å"}, "lowest_mixture_of_other_formulas": [{"formula": "ZrZn", "space_group": "Pm-3m", "share_of_atoms": 0.8, "formation_energy_eV_per_atom": -0.322, "structure_is_from": "the Materials Project"}, {"formula": "LaZn", "space_group": "Pm-3m", "share_of_atoms": 0.2, "formation_energy_eV_per_atom": -0.329, "structure_is_from": "the Materials Project"}], "energy_above_that_mixture_meV_per_atom": 28}, "notes_on_the_results": {"notes": ["The formation energy is relative to double hcp La, ω-Zr (lower in r²SCAN than its usual form) and hcp Zn.", "The magnetic order is undecided, since the lowest states are too close to rank with confidence. DFT often gives a metal weak moments that the real one lacks, so this one's may not be real."]}, "run_times": {"relaxation_and_ground_state": ["The learned potential PET-MAD, first guess at the structure, which DFT may not use (10 atoms): 21 s on 4 vCPUs (AMD EPYC).", "r²SCAN single point, 5 runs (10 atoms): from 12 s (256 k-points, light settings) to 19 s (484 k-points) on 4 vCPUs (AMD EPYC), summing to 80 s.", "r²SCAN single point, 5 runs (spin-polarised): from 13 s to 34 s (both of those: 20 atoms, 128 k-points, light settings) on 16 vCPUs (AMD EPYC), summing to 1.9 min.", "r²SCAN relaxation (10 atoms, 256 k-points, spin-polarised, 5 steps): 19 s on 16 vCPUs (AMD EPYC).", "r²SCAN single point with band energies (10 atoms, 484 k-points, bands at 126 k-points, spin-polarised): 23 s on 16 vCPUs (AMD EPYC).", "Together these used 49 vCPU-minutes."]}}